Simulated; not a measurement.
{"formula": "CaCu2O3", "space_group": "Pmmn", "property": "band gap", "method": {"name": "HSE06, without phonons or spin–orbit coupling", "program": "our DFT code", "known_error": "In our tests on nine magnetic oxides of copper, HSE06's gap was always wider than the measured one, by 1.4 eV on average."}, "notes": ["Whether the gap is direct is judged in the zone of the magnetic cell, which is twice as large as the crystal's primitive cell and folds its bands.", "Excitations within a partly filled d shell can absorb light far below this gap.", "The remaining notes are on the crystal's structure and ground state.", "r²SCAN can choose the wrong magnetic order, or give one to a crystal that really has none."], "structure": {"origin_choice": 2, "cell": {"a": 4.046, "b": 10.243, "c": 3.524}, "sites": [["Ca", "2a", 0.25, 0.25, 0.1167], ["Cu", "4e", 0.25, 0.5846, 0.3767], ["O", "2b", 0.25, 0.75, 0.1516], ["O", "4e", 0.25, 0.0844, 0.5912]], "relaxed_in": "r²SCAN", "starting_structure": "a calculated one from the Materials Project"}, "values": {"band_gap_eV": 3.28, "gap_type": "indirect", "least_direct_gap_eV": 3.5, "sizes_of_the_largest_moments_within_atomic_spheres_μB": {"Cu": 0.67}}, "measured": ["Measured: ordered moment 0.2 μB (orthorhombic pseudo-ladder, single crystal, for Cu, neutron diffraction).", "Measured: ordered moment 0.2 μB (for Cu)."], "ground_state": {"method": "r²SCAN", "program": "our DFT code", "energy_above_hull_meV_per_atom": 36, "band_gap_eV": 1.16, "magnetic_order": "antiferromagnetic"}, "notes_on_the_results": {"notes": ["The remaining notes are on the crystal's structure and ground state.", "An estimate puts this formula's other structure higher. It rests on a stored DFT result in VASP's r²SCAN, shifted by a fit to the scale of our DFT code's r²SCAN. Only the shift depends on a structure that a learned potential relaxed."]}, "run_times": {"this_property": ["Our DFT code, HSE06 single point with band energies (24 atoms, 24 k-points, bands at 4 k-points, spin-polarised): 8.1 min on 16 vCPUs (Intel Xeon)."]}}